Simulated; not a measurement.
{"property": "adsorption energy", "adsorbate": "tBuNH2", "adsorbate_name": "tert-butylamine", "adsorbate_formula": "C4H11N", "surface": "bare TiN(100)", "series": ["Adsorption of ammonia and the primary amines, RNH2, on bare TiN(100), changing the group R", "Adsorption of tBuNH2 on the metals, nitrides and oxides that meet in selective deposition, changing the surface"], "definition": "The energy of the slab with one adsorbate, less those of the relaxed clean slab and the free adsorbate, so that a negative one means binding. It has no zero-point, thermal or spin–orbit term.", "method": "Plane-wave PAW DFT, with a dipole correction and Gaussian smearing of 0.2 eV, extrapolated to none. r²SCAN+rVV10 relaxed the slabs at a cutoff of 570 eV with a shifted 2×2 mesh, and their energies are single points with a Γ-centred 3×3 mesh. rev-vdW-DF2 and vdW-DF2 each relaxed the lowest structure and its references again, with no search of its own (so a looser form may be lower in it) and with the slab scaled to its own lattice, at 510 eV (570 for vdW-DF2). The free adsorbate is in a box, at Γ with 0.01 eV of smearing, relaxed from a conformer that the learned potential OrbMol chose. The DFT code's cutoffs are the middle of a smooth edge, and its single points have its search for lower electronic states. The slab's runs have no spin.", "slab": "The slab was cut from the bulk crystal, with 4 atomic layers. The lowest 2 are held at the bulk's places. Its cell has 52 Ti and 52 N, and one adsorbate on one side, which is 0.86 per nm².", "search": "The learned potential PET-MAD with D3 and another learned potential proposed poses from 240 starts and 48 further moves. DFT took a few steps in 10 trials, and went on to relax 4. The search was for the whole molecule, and didn't look for its reactions, whose products may lie much lower. Starts were put in contact, so a barrier may lie between the gas and a structure here.", "known_errors": "Against 5 measured energies of small molecules on RuO₂, IrO₂ and TiN, r²SCAN+rVV10 failed our check. It missed them by 0.47 eV on average (41% of their mean), mostly binding too strongly. The other methods' errors in the energies were 31% in rev-vdW-DF2, 17% in vdW-DF2 and 36% in RPBE. Against the RPA on its own structures, on Cu, Ru, Mo and TiN, r²SCAN+rVV10 bound molecules more strongly by 0.42 eV on average (44%, in 38 cases), and atoms and radicals by 0.45 eV (12%, in 17). rev-vdW-DF2 did so by 21% and 13%. In 70 random cases, two searches that were at least as thorough as this one differed by over 0.05 eV in five (by up to 1.2 eV, or about 50%), and in a sixth only one of them found a minimum with the molecule whole. So a lower structure is missed in a few per cent or more. In 25 cases, 1.3 to 2 times the area moved the energy by 0.02 eV on average (1%), and 0.19 at most. On ten metallic faces two more held layers moved CO's and O's energies by 0.06 eV on average (2%), and by 0.13 at most. ", "adsorption_energy_eV": {"r²SCAN+rVV10": -1.21, "rev-vdW-DF2": -1.07, "vdW-DF2": -0.96}, "agreement": "The 3 functionals agree on the sign. They span 0.25 eV, or 21% of r²SCAN+rVV10's value.", "log10_of_the_desorption_rate_per_s": {"about": "Only an estimate, which takes the binding energy for the barrier. Its prefactor of 1e16 per second is assumed, and could be off by two or three powers of ten. Each 0.1 eV of error in the energy is about another, and r²SCAN+rVV10 mostly binds too strongly, so the true rate is probably higher, and may lie outside the range. A reaction may come first.", "150 °C": {"r²SCAN+rVV10": 2, "range_over_the_functionals": [2, 5]}, "300 °C": {"r²SCAN+rVV10": 5, "range_over_the_functionals": [5, 8]}}, "in_r²SCAN+rVV10": {"geometry": {"about": "A bond here is a distance within 0.4 Å of the sum of two covalent radii, or 0.3 Å with H.", "binding": "Its N is bonded to 1 Ti of the surface.", "bonds_to_the_surface": {"adsorbate N (which had bonds to 1 C and 2 H) to surface Ti (which had 5 N among its neighbours)": {"ang": [2.32], "bond_index_ICOBI": [0.29]}}, "height_of_its_lowest_N_over_the_outermost_N_and_Ti_ang": 2.33, "its_most_changed_bonds_free_and_adsorbed_ang": {"C–N": [[1.473, 1.489]]}, "angles_free_and_adsorbed_deg": {"at its bonded N": [[106.1, 109.6, 109.6], [105.4, 108.3, 108.5]]}, "largest_move_in_the_slab_but_for_H_ang": {"Ti": 0.1}, "shortest_distance_to_its_periodic_images_ang": 6.57}, "parts_of_the_energy_eV": {"straining_the_slab": 0.08, "straining_the_adsorbate": 0.04, "joining_the_two_in_those_shapes": -1.33}, "rVV10's_term_within_the_whole_eV": -0.42, "bader_charges_e": {"net_on_the_adsorbate's_atoms": 0.0, "at_its_closest_bonds_before_and_after": {"adsorbate N (which had bonds to 1 C and 2 H)": [-1.03, -1.08], "surface Ti (which had 5 N among its neighbours)": [1.84, 1.9]}}, "dipole_of_the_free_adsorbate_debye": 1.21, "work_function_clean_and_covered_eV": [2.78, 2.11], "d_band_centre_of_the_clean_site_from_the_fermi_level_eV": {"Ti": 0.83}, "structure": {"about": "In Å, from the slab's nearest atom, with z along the outward normal.", "cell_ang": [[10.77, 0.0, 0.0], [0.0, 10.77, 0.0], [0.0, 0.0, 27.0]], "adsorbate": ["C -1.45 -1.52 3.27", "C -0.82 -0.14 3.40", "C -1.88 0.95 3.24", "C -0.13 0.00 4.75", "N 0.18 0.02 2.31", "H -2.03 -1.59 2.34", "H -0.69 -2.30 3.27", "H -2.13 -1.71 4.10", "H -2.57 0.93 4.08", "H -1.43 1.94 3.19", "H -2.47 0.78 2.33", "H 0.64 -0.76 4.87", "H -0.85 -0.12 5.57", "H 0.33 0.98 4.85", "H 0.66 0.91 2.44", "H 0.90 -0.69 2.43"], "nearest_atoms_of_the_slab": ["Ti 0.00 0.00 0.00", "Ti -2.47 1.67 -0.10", "N -2.06 -0.41 0.04", "Ti -1.64 -2.49 -0.10", "N 0.44 -2.08 0.06", "N 2.10 0.42 0.06", "N -0.39 2.09 0.06", "N -4.54 1.25 0.06", "N -3.71 -2.90 0.06", "Ti 2.51 -1.66 -0.10", "Ti 1.68 2.50 -0.10", "Ti -4.13 -0.83 -0.11", "N -2.88 3.73 0.06", "N -1.22 -4.55 0.06"]}}, "as_the_other_functionals_relaxed_it": {"rev-vdW-DF2": {"lattice_longer_by_percent": 0.1, "bond_from_its_N_to_Ti_ang": 2.33}, "vdW-DF2": {"lattice_longer_by_percent": 2.5, "bond_from_its_N_to_Ti_ang": 2.41}}, "orbital_levels_from_the_vacuum_eV": {"about": "An empty level within 1.2 eV of the vacuum is left out.", "r²SCAN+rVV10": {"free_adsorbate": {"highest_filled": -5.71}}}, "runs_below": "They are those on the slab with its adsorbate, and any that ran out of memory. The references' had like inputs, and are left out with their warnings. The first steps were stopped after six on purpose, which the DFT code can call a failure.", "run_times": ["relaxations with a learned potential, and not DFT (120 atoms): 33 s on one shared H100.", "search for poses with the learned potential PET-MAD-S 1.6.0 and D3 (120 atoms): 890 s on 16 vCPUs (AMD EPYC).", "r²SCAN+rVV10 first steps from several poses in the DFT code, 3 runs (120 atoms): 478 to 1,003 s each on 8 vCPUs (AMD EPYC).", "r²SCAN+rVV10 relaxation, 4 runs (120 atoms): 234 to 901 s each on 8 vCPUs (AMD EPYC, Intel Xeon).", "r²SCAN+rVV10 single point (120 atoms): 499 s on 16 vCPUs (AMD EPYC).", "run in the DFT code that needed more memory: 362 s on 8 vCPUs (AMD EPYC).", "rev-vdW-DF2 relaxation (120 atoms): 719 s on 8 vCPUs (AMD EPYC).", "rev-vdW-DF2 single point (120 atoms): 83 s on 16 vCPUs (AMD EPYC).", "vdW-DF2 relaxation (120 atoms): 619 s on 8 vCPUs (AMD EPYC).", "vdW-DF2 single point (120 atoms): 79 s on 16 vCPUs (AMD EPYC)."]}